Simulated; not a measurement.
{"formula": "MgNbRhIr", "space_group": "F-43m", "property": "plasma frequency and Fermi velocity", "method": {"name": "r²SCAN", "program": "The DFT code and BoltzTraP2 26.3.1", "known_error": "In our tests on 28 metals, its plasma frequencies missed the measured ones by 13% in the median and were mostly too high, most of all in the magnets Fe and FeSn, at 1.7 and 2.6 times the measured."}, "notes": ["BoltzTraP2 interpolated the bands from 120 irreducible k-points. The sums over the Fermi surface are at 300 K, without spin–orbit coupling. The plasma frequency is Drude's, unscreened. All electrons are taken to have one mean free path λ, which isn't calculated. Correlations that make electrons heavier are left out."], "caution": "The crystal's structure or ground state is in some doubt; see the notes after the results.", "values": {"plasma_frequency_eV": 3.98, "rms_fermi_velocity_1e5_m_per_s": 3.39, "resistivity_times_mean_free_path_1e-16_ohm_m2": 11.1}, "structure": {"cell": {"a": 6.273}, "sites": [["Mg", "4a", 0, 0, 0], ["Nb", "4b", 0.5, 0.5, 0.5], ["Rh", "4c", 0.25, 0.25, 0.25], ["Ir", "4d", 0.75, 0.75, 0.75]], "relaxed_in": "r²SCAN", "starting_structure": "a calculated one from the Alexandria database"}, "ground_state": {"method": "r²SCAN", "program": "dft", "energy_above_hull_meV_per_atom": 41, "magnetic_order": "none", "kind_of_order_is_decided_in_this_method": false}, "notes_on_the_results": {"notes": ["On their own k-mesh, these sums have 0.81 states per eV and atom at the Fermi level.", "The remaining notes are on the crystal's structure and ground state.", "The magnetic order is undecided, since the lowest states are too close to rank with confidence."]}, "run_times": {"this_property": ["r²SCAN single point with band energies, 3 runs (4 atoms, 9×9×9 k-mesh): from 9 s (bands at 56 k-points) to 18 s (bands at 320 k-points) on 4 vCPUs (AMD EPYC), summing to 37 s.", "BoltzTraP2, band interpolation and Boltzmann transport, 2 runs (4 atoms, 4 bands): 6 s (56 irreducible k-points) and 6 s (120 irreducible k-points) on 4 vCPUs (AMD EPYC).", "Together these used 3.3 vCPU-minutes."]}}